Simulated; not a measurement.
{"series": "Reduction of M(V) with 2 × chloride, at a net charge of −1, to M(IV), with a proton for each electron", "what_changes": "the element M", "about": "These values are gathered from the members' own records, and the series may have further members that aren't given here. A pair of members is compared in the methods that have both. The methods disagree on it if two put it in opposite orders, each by more than any stated margin, and it's otherwise too close to tell if one is within that margin. Signs are counted likewise. A percentage is null where the mean size is within the margin. Agreement between methods doesn't show that they're right.", "quantities": [{"quantity": "standard potential against the hydrogen electrode, in V, with 12 outer waters", "methods_and_checks": ["Single points in def2-TZVPD and SMD water, with any CCSD(T) in a local approximation (DLPNO) and near its basis limit, on B3LYP-D4's structures and vibrations of the lowest forms that a learned potential proposed, at 25 °C. Any CCSD(T) has ωB97M-V's outer waters. All methods share their arrangements, which scatter by about 6 kJ/mol a solute, so small differences between members may be chance. Against 76 potentials that were measured, or follow from measured constants, ωB97M-V's values with 12 outer waters were 0.20 V off on average (34% of their mean size), with a mean error of +0.12. The other methods' average misses were: PBE0-D3(BJ) 0.19, r²SCAN-D4 0.31, CCSD(T) 0.08 (on 12). Between like-charged cases that differ only in the ion or the ligand, the 104 changes were off by 35% of their measured mean size, and 96% of the 83 of 0.2 V or more had the right sign. Within one oxidation state, the 46 changes were off by 14% of their measured mean size, and 100% of the 35 of 0.2 V or more had the right sign. The check of ωB97M-V, whose marks were 0.3 V, 50% and 85%, was passed."], "members": [{"member": "V", "note": "[VO₂Cl₂]⁻ + H₂O + H⁺ + e⁻ ⇌ [VOCl₂(OH)(H₂O)]⁻.", "ωB97M-V": 1.21, "PBE0-D3(BJ)": 0.93, "r²SCAN-D4": 0.44}, {"member": "Mo", "note": "[MoOCl₂(OH)₂(H₂O)]⁻ + H⁺ + e⁻ ⇌ [MoCl₂(OH)₃(H₂O)]⁻.", "ωB97M-V": 0.08, "PBE0-D3(BJ)": 0.02, "r²SCAN-D4": -0.22}, {"member": "W", "note": "[WOCl₂(OH)₂(H₂O)]⁻ + H⁺ + e⁻ ⇌ [WCl₂(OH)₃(H₂O)]⁻.", "ωB97M-V": -0.4, "PBE0-D3(BJ)": -0.49, "r²SCAN-D4": -0.71}], "agreement": {"margin": 0.05, "all methods": {"on_each_member's_sign": {"agree": 2, "disagree": 1}, "on_each_pair's_order": {"agree": 3, "disagree": 0}}, "PBE0-D3(BJ) against ωB97M-V": {"on_each_member's_sign": {"agree": 2, "disagree": 0, "too_close_to_tell": 1}, "on_each_pair's_order": {"agree": 3, "disagree": 0}, "mean_difference": -0.143, "mean_absolute_difference_as_percent_of_the_mean_size": 25.4, "mean_absolute_difference_in_changes_between_members_as_percent_of_their_mean_size": 13.7}, "r²SCAN-D4 against ωB97M-V": {"on_each_member's_sign": {"agree": 2, "disagree": 1}, "on_each_pair's_order": {"agree": 3, "disagree": 0}, "mean_difference": -0.46, "mean_absolute_difference_as_percent_of_the_mean_size": 81.7, "mean_absolute_difference_in_changes_between_members_as_percent_of_their_mean_size": 29.2}}}, {"quantity": "standard potential against the hydrogen electrode, in V, with no outer waters", "methods_and_checks": ["Single points in def2-TZVPD and SMD water, with any CCSD(T) in a local approximation (DLPNO) and near its basis limit, on B3LYP-D4's structures and vibrations of the lowest forms that a learned potential proposed, at 25 °C. Each species' form was chosen by ωB97M-V, allowing for outer waters, and so needn't be its lowest without them, or in another method. Against 76 potentials that were measured, or follow from measured constants, ωB97M-V's values with no outer waters were 0.47 V off on average (83% of their mean size), with a mean error of +0.43. The other methods' average misses were: PBE0-D3(BJ) 0.36, r²SCAN-D4 0.27, LC-ωPBE-D3(BJ) 0.44, CCSD(T) 0.29 (on 12). Between like-charged cases that differ only in the ion or the ligand, the 104 changes were off by 29% of their measured mean size, and 99% of the 83 of 0.2 V or more had the right sign. Within one oxidation state, the 46 changes were off by 18% of their measured mean size, and 100% of the 35 of 0.2 V or more had the right sign. The check of ωB97M-V, whose marks were 0.3 V, 50% and 85%, was missed."], "members": [{"member": "V", "note": "[VO₂Cl₂]⁻ + H₂O + H⁺ + e⁻ ⇌ [VOCl₂(OH)(H₂O)]⁻.", "ωB97M-V": 0.83, "PBE0-D3(BJ)": 0.62, "r²SCAN-D4": 0.15, "LC-ωPBE-D3(BJ)": 0.79}, {"member": "Mo", "note": "[MoOCl₂(OH)₂(H₂O)]⁻ + H⁺ + e⁻ ⇌ [MoCl₂(OH)₃(H₂O)]⁻.", "ωB97M-V": -0.04, "PBE0-D3(BJ)": -0.14, "r²SCAN-D4": -0.39, "LC-ωPBE-D3(BJ)": 0.01}, {"member": "W", "note": "[WOCl₂(OH)₂(H₂O)]⁻ + H⁺ + e⁻ ⇌ [WCl₂(OH)₃(H₂O)]⁻.", "ωB97M-V": -0.61, "PBE0-D3(BJ)": -0.69, "r²SCAN-D4": -0.9, "LC-ωPBE-D3(BJ)": -0.57}], "agreement": {"margin": 0.05, "all methods": {"on_each_member's_sign": {"agree": 2, "disagree": 0, "too_close_to_tell": 1}, "on_each_pair's_order": {"agree": 3, "disagree": 0}}, "PBE0-D3(BJ) against ωB97M-V": {"on_each_member's_sign": {"agree": 2, "disagree": 0, "too_close_to_tell": 1}, "on_each_pair's_order": {"agree": 3, "disagree": 0}, "mean_difference": -0.13, "mean_absolute_difference_as_percent_of_the_mean_size": 26.4, "mean_absolute_difference_in_changes_between_members_as_percent_of_their_mean_size": 9.0}, "r²SCAN-D4 against ωB97M-V": {"on_each_member's_sign": {"agree": 2, "disagree": 0, "too_close_to_tell": 1}, "on_each_pair's_order": {"agree": 3, "disagree": 0}, "mean_difference": -0.44, "mean_absolute_difference_as_percent_of_the_mean_size": 89.2, "mean_absolute_difference_in_changes_between_members_as_percent_of_their_mean_size": 27.1}, "LC-ωPBE-D3(BJ) against ωB97M-V": {"on_each_member's_sign": {"agree": 2, "disagree": 0, "too_close_to_tell": 1}, "on_each_pair's_order": {"agree": 3, "disagree": 0}, "mean_difference": 0.0167, "mean_absolute_difference_as_percent_of_the_mean_size": 8.8, "mean_absolute_difference_in_changes_between_members_as_percent_of_their_mean_size": 6.2}}}]}